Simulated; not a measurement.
{"property": "adsorption energy", "adsorbate": "WOCl4", "adsorbate_name": "tetrachlorooxotungsten", "adsorbate_formula": "Cl4OW", "surface": "bare Rh(111)", "series": ["Adsorption of compounds of W on bare Rh(111), changing the ligands", "Adsorption of WOCl4 on the close-packed faces of bare metals, changing the metal"], "definition": "The energy of the slab with one adsorbate, less those of the relaxed clean slab and the free adsorbate, so that a negative one means binding. It has no zero-point, thermal or spin–orbit term.", "method": "Plane-wave PAW DFT, with a dipole correction and Gaussian smearing of 0.2 eV, extrapolated to none. r²SCAN+rVV10 relaxed the slabs at a cutoff of 570 eV with a shifted 2×2 mesh, and their energies are single points with a Γ-centred 3×3 mesh. rev-vdW-DF2 and vdW-DF2 each relaxed the lowest structure and its references again, with no search of its own (so a looser form may be lower in it) and with the slab scaled to its own lattice, at 510 eV (570 for vdW-DF2). The free adsorbate is in a box, at Γ with 0.01 eV of smearing. The DFT code's cutoffs are the middle of a smooth edge, and its single points have its search for lower electronic states. The slab's runs have no spin, though r²SCAN+rVV10 would lower the clean one's free energy at this smearing by 0.10 eV by making it magnetic, which is probably an artefact.", "slab": "The slab was cut from the bulk crystal, with 4 atomic layers. The lowest 2 are held at the bulk's places. Its cell has 64 Rh, and one adsorbate on one side, which is 1.01 per nm².", "search": "The learned potential PET-MAD with D3 and another learned potential proposed poses from 208 starts and 48 further moves. DFT took a few steps in 14 trials, and went on to relax 3. The search was for the whole molecule, and didn't look for its reactions, whose products may lie much lower. Starts were put in contact, so a barrier may lie between the gas and a structure here.", "known_errors": "Against 16 measured energies of NH₃ and small organic molecules on Cu, Ag, Au and Pt, r²SCAN+rVV10 failed our check. It missed them by 0.22 eV on average (31% of their mean), always binding too strongly, and changes between like cases by 0.22 eV (42%). The other methods' errors in the energies were 11% in rev-vdW-DF2, 34% in vdW-DF2 and 55% in RPBE (4 cases). None of those adsorbates had Cl or W. Against the RPA on its own structures, on Cu, Ru, Mo and TiN, r²SCAN+rVV10 bound molecules more strongly by 0.42 eV on average (44%, in 38 cases), and atoms and radicals by 0.45 eV (12%, in 17). rev-vdW-DF2 did so by 21% and 13%. In 70 random cases, two searches that were at least as thorough as this one differed by over 0.05 eV in five (by up to 1.2 eV, or about 50%), and in a sixth only one of them found a minimum with the molecule whole. So a lower structure is missed in a few per cent or more. In 25 cases, 1.3 to 2 times the area moved the energy by 0.02 eV on average (1%), and 0.19 at most. On ten metallic faces two more held layers moved CO's and O's energies by 0.06 eV on average (2%), and by 0.13 at most.", "doubts": ["Some of these results are doubtful; see the notes after them."], "adsorption_energy_eV": {"r²SCAN+rVV10": -3.8, "rev-vdW-DF2": -3.18, "vdW-DF2": null}, "why_null": {"vdW-DF2": "It didn't keep this form in that functional. It is split into Cl3OW (bonded to the surface's Rh) and Cl (bonded to the surface's Rh). Within the adsorbate 1 W–Cl bond opened."}, "agreement": "The 2 functionals agree on the sign. They span 0.62 eV, or 16% of r²SCAN+rVV10's value.", "lower_product_from_another_start": {"about": "So in r²SCAN+rVV10 the whole adsorbate is at best metastable. The barrier to this wasn't calculated and may be high, and other products may lie lower.", "binding": "It is split into Cl2OW (bonded to the surface's Rh) and 2 × Cl (bonded to the surface's Rh). Within the adsorbate 2 W–Cl bonds opened.", "energy_from_the_same_zero_eV": {"r²SCAN+rVV10": -4.55, "rev-vdW-DF2": -3.88, "vdW-DF2": -2.63}}, "in_r²SCAN+rVV10": {"geometry": {"about": "A bond here is a distance within 0.4 Å of the sum of two covalent radii, or 0.3 Å with H.", "binding": "Its W is bonded to 2 Rh of the surface; 1 of its Cl is bonded to 1 Rh of the surface; 2 of its Cl are each bonded to 2 Rh of the surface; its O is bonded to 1 Rh of the surface.", "bonds_to_the_surface": {"adsorbate W (which had bonds to 4 Cl and 1 O) to surface Rh": {"ang": [2.45, 2.75], "bond_index_ICOBI": [0.8, 0.41]}, "adsorbate Cl (which had bonds to 1 W) to surface Rh": {"ang": [2.39, 2.43, 2.45, 2.49, 2.52], "bond_index_ICOBI": [0.27, 0.27, 0.27, 0.22, 0.21]}, "adsorbate O (which had bonds to 1 W) to surface Rh": {"ang": [2.13], "bond_index_ICOBI": [0.25]}}, "height_of_its_lowest_Cl_over_the_outermost_Rh_ang": 2.05, "its_most_changed_bonds_free_and_adsorbed_ang": {"W–Cl": [[2.286, 2.892], [2.286, 2.588], [2.286, 2.354], [2.286, 2.317]], "W–O": [[1.672, 1.736]]}, "largest_move_in_the_slab_but_for_H_ang": {"Rh": 0.2}, "shortest_distance_to_its_periodic_images_ang": 6.16}, "parts_of_the_energy_eV": {"straining_the_slab": 0.33, "straining_the_adsorbate": 3.7, "between_its_periodic_images_without_the_slab": -0.02, "joining_the_two_in_those_shapes": -7.81}, "rVV10's_term_within_the_whole_eV": -0.9, "bader_charges_e": {"net_on_the_adsorbate's_atoms": -0.67, "at_its_closest_bonds_before_and_after": {"adsorbate W (which had bonds to 4 Cl and 1 O)": [2.61, 2.1], "adsorbate O (which had bonds to 1 W)": [-0.73, -0.86], "adsorbate Cl (which had bonds to 1 W)": [-0.47, -0.45], "surface Rh": [-0.06, -0.14]}}, "dipole_of_the_free_adsorbate_debye": 0.61, "work_function_clean_and_covered_eV": [5.23, 5.51], "d_band_centre_of_the_clean_site_from_the_fermi_level_eV": {"Rh": -1.91}, "vibrations": {"about": "Harmonic and unscaled. The slab is fixed but for atoms bonded to the adsorbate (unless 6.5 or more times as heavy as their partner), so some modes are partly the slab's. The zero-point change is with all of it fixed. The adsorbed list has only modes with over 12% of their kinetic energy on the adsorbate, so it may lack the Rh–W stretching against the surface, in which mostly the slab's lighter atom moves. Modes against the surface are rough, and those under 100 cm⁻¹ aren't listed.", "free_per_cm": [1059, 404, 388, 385, 325, 263, 263, 227, 160, 157, 157], "adsorbed_per_cm": [861, 358, 342, 315, 258, 248, 234, 233, 222, 192, 191, 185, 180, 177, 171, 165, 162, 149, 145, 139, 134, 130, 128, 115, 110, 100], "change_of_zero_point_energy_on_adsorption_eV": 0.0}, "structure": {"about": "In Å, from the slab's nearest atom, with z along the outward normal.", "cell_ang": [[10.714, 0.0, 0.0], [-5.357, 9.279, 0.0], [0.0, 0.0, 27.0]], "adsorbate": ["W 1.39 -1.38 2.13", "O 0.08 -0.23 2.11", "Cl -0.34 -3.30 2.06", "Cl 3.17 0.12 2.49", "Cl 1.55 -2.03 4.35", "Cl 3.38 -3.47 2.01"], "nearest_atoms_of_the_slab": ["Rh 0.00 0.00 0.00", "Rh 2.75 -0.05 0.14", "Rh 4.15 -2.39 -0.02", "Rh 2.77 -4.70 -0.02", "Rh 1.41 -2.37 -0.11", "Rh -1.33 -2.37 -0.03", "Rh 0.06 -4.68 0.00", "Rh 5.46 -4.71 -0.08", "Rh 5.44 -0.04 -0.07", "Rh -2.63 -4.70 -0.08", "Rh 4.08 2.27 -0.07", "Rh -2.64 -0.03 -0.07", "Rh 1.41 2.29 -0.07", "Rh -1.28 2.28 -0.07"]}}, "as_the_other_functionals_relaxed_it": {"rev-vdW-DF2": {"lattice_longer_by_percent": 0.6, "bond_from_its_W_to_Rh_ang": 2.47}}, "orbital_levels_from_the_vacuum_eV": {"about": "An empty level within 1.2 eV of the vacuum is left out.", "r²SCAN+rVV10": {"free_adsorbate": {"highest_filled": -7.93, "lowest_empty": -5.57}}}, "notes_on_the_results": {"doubts": ["It counts as whole, but has 1 W–Cl bond stretched by over 18%, and so has gone part of the way to a reaction."]}, "runs_below": "They are those on the slab with its adsorbate, and any that ran out of memory. The references' had like inputs, and are left out with their warnings. The first steps were stopped after six on purpose, which the DFT code can call a failure.", "run_times": ["relaxations with a learned potential, and not DFT (70 atoms): 24 s on one shared H100.", "search for poses with the learned potential PET-MAD-S 1.6.0 and D3 (70 atoms): 981 s on 16 vCPUs (AMD EPYC).", "r²SCAN+rVV10 first steps from several poses in the DFT code, 4 runs (70 atoms): 727 to 1,309 s each on 8 vCPUs (AMD EPYC, Intel Xeon).", "r²SCAN+rVV10 relaxation, 3 runs (70 atoms): 252 to 1,861 s each on 8 vCPUs (AMD EPYC, Intel Xeon).", "r²SCAN+rVV10 forces at displaced structures, for vibrations, in the DFT code (70 atoms): 12,260 s on 8 vCPUs (Intel Xeon).", "run in the DFT code that needed more memory: 640 s on 8 vCPUs (Intel Xeon).", "r²SCAN+rVV10 single point (70 atoms): 489 s on 16 vCPUs (AMD EPYC).", "r²SCAN+rVV10 single point (70 atoms): 918 s on 8 vCPUs (Intel Xeon).", "rev-vdW-DF2 relaxation, 2 runs (70 atoms): 142 to 235 s each on 8 vCPUs (AMD EPYC, Intel Xeon).", "rev-vdW-DF2 single point, 2 runs (70 atoms): 185 to 193 s each on 8 vCPUs (Intel Xeon).", "vdW-DF2 relaxation, 2 runs (70 atoms): 668 to 740 s each on 8 vCPUs (Intel Xeon).", "vdW-DF2 single point, 2 runs (70 atoms): 261 to 349 s each on 8 vCPUs (Intel Xeon)."]}